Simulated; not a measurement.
{"formula": "AgI", "space_group": "P6_3mc", "property": "the elastic constants, and the bulk, shear and Young's moduli", "method": {"name": "small strains, starting from the crystal as relaxed in LAK", "program": "VASP 6.6.1", "run_in": "LAK", "as_run": ["VASP strained the relaxed crystal, in LAK."], "in_general": "The cell is strained slightly along each independent direction, its atoms are relaxed, and the elastic constants are read from the stresses, in the ground state's own method and magnetic order. The moduli are Hill's means for a dense polycrystal at 0 K. They say how a perfect crystal gives at first, and nothing of when it yields or breaks. Our DFT code, VASP or ABINIT gives the forces and stresses, and our own scripts fit the constants to them. Outside our DFT code they also relax the atoms, and they correct VASP's stress for its cutoff."}, "notes": ["VASP strained the relaxed crystal, in LAK."], "values": {"bulk_modulus_in_GPa": 26, "shear_modulus_in_GPa": 5, "Young's_modulus_in_GPa": 15}, "structure": {"cell": {"a": 4.752, "c": 7.824}, "sites": [["Ag", "2b", "1/3", "2/3", 0], ["I", "2b", "1/3", "2/3", 0.372]], "relaxed_in": "LAK", "starting_structure": "a measured one from the Crystallography Open Database"}, "notes_on_the_results": {"notes": ["Elastic constants in GPa (atoms relaxed under strains of about 1%, x along a and y in the plane of a and b): C₁₁ = 33.7, C₁₂ = 24.1, C₁₃ = 21.0, C₃₃ = 38.7, C₄₄ = 4.7.", "A polycrystal, by Hill's mean: bulk modulus 26.5 GPa, shear modulus 5.4 GPa, Young's modulus 15.0 GPa, Poisson's ratio 0.41."]}, "run_times": {"this_calculation": ["The learned potential PET-OMat, finite-difference Hessian to precondition DFT's relaxation, 5 runs (4 atoms): 8 to 12 s each on 4 vCPUs, summing to 49 s.", "VASP, LAK relaxation in a fixed cell for the elastic constants, 3 runs (4 atoms, 144 k-points): from 1.7 min (1 step) to 5.1 min (4 steps) on 4 vCPUs (AMD EPYC), summing to 10 min.", "VASP, LAK relaxation in a fixed cell for the elastic constants, 2 runs (4 atoms, 144 k-points): 6.0 min (8 steps) and 6.9 min (6 steps) on 16 vCPUs (AMD EPYC).", "Together these used 4.2 vCPU-hours."]}}